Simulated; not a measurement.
{"formula": "BaTi5O11", "space_group": "P2_1/c", "property": "Bader charges", "method": {"name": "r²SCAN, with Bader's analysis of the density", "program": "our DFT code", "known_error": "In our tests on over 100 crystals, our DFT code's and VASP's mean charges of an element differed by 0.01 e in the median, and by about 0.3 e at most, in perchlorates, where our DFT code's match a calculation with all the electrons."}, "notes": ["Sites are numbered by element in the order of the structure's list, and are given only where an element's atoms differ by 0.05 e or more.", "A Bader charge is not an oxidation state: in a salt it's usually smaller, and in an alloy it also counts how the atoms share the space.", "Our own script averages the atoms' charges, and gives any maximum of the density on a bond between two like atoms of a non-metal or metalloid to those atoms.", "The remaining notes are on the crystal's structure and ground state.", "In a wide-gap oxide of Ti, V, Nb, Ta, Mo or W, the gap in r²SCAN is typically 0 to 15% below the measured edge of absorption, by our tests."], "values": {"mean_charges_e": {"Ba": 1.68, "Ti": 2.33, "O": -1.21}, "charges_of_unlike_sites_e": {"O1": -1.24, "O2": -1.25, "O3": -1.17, "O4": -1.25, "O5": -1.24, "O6": -1.26, "O7": -1.12, "O8": -1.24, "O9": -1.23, "O10": -1.23, "O11": -1.11}, "mean_basin_volumes_Å3": {"Ba": 23.0, "Ti": 6.9, "O": 13.1}}, "structure": {"cell": {"a": 7.545, "b": 14.091, "c": 9.939, "beta": 130.28}, "sites": [["Ba", "4e", 0.0344, 0.0823, 0.2346], ["Ti", "4e", 0.0239, 0.661, 0.6559], ["Ti", "4e", 0.2395, 0.1758, 0.6894], ["Ti", "4e", 0.295, 0.6611, 0.0512], ["Ti", "4e", 0.4764, 0.5095, 0.7314], ["Ti", "4e", 0.4906, 0.1743, 0.07], ["O", "4e", 0.0195, 0.6037, 0.84], ["O", "4e", 0.0123, 0.7477, 0.0063], ["O", "4e", 0.2114, 0.5716, 0.6713], ["O", "4e", 0.2346, 0.2394, 0.8709], ["O", "4e", 0.2474, 0.0871, 0.0254], ["O", "4e", 0.2666, 0.7412, 0.8749], ["O", "4e", 0.2809, 0.0833, 0.5835], ["O", "4e", 0.2991, 0.5909, 0.2281], ["O", "4e", 0.4799, 0.2412, 0.2428], ["O", "4e", 0.4988, 0.0979, 0.9119], ["O", "4e", 0.5063, 0.5745, 0.1065]], "relaxed_in": "r²SCAN", "starting_structure": "a measured one from the Crystallography Open Database"}, "ground_state": {"method": "r²SCAN", "program": "our DFT code", "energy_above_hull_meV_per_atom": 1, "magnetic_order": "none"}, "run_times": {"this_property": ["Our DFT code, r²SCAN single point with Bader charges (68 atoms, 48 k-points): 53 s on 16 vCPUs (AMD EPYC)."]}}